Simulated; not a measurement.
{"formula": "AuAlS2", "space_group": "R-3m", "property": "spin–orbit splittings at the band edges", "method": {"name": "r²SCAN with spin–orbit coupling", "program": "dft", "known_error": "In our tests on 11 semiconductors with no atom heavier than tellurium, r²SCAN's split-off energies were typically 5% under the measured ones (in Carrier and Wei, arXiv:cond-mat/0403409), while its gaps are usually too narrow, and its spin splittings have had only one test against measurement (Sakano et al., arXiv:1205.3005)."}, "notes": ["The bands, and so the gap, were made self-consistent with spin–orbit coupling, with no atom moved.", "The crystal has an inversion, which with time reversal keeps every level twofold, so no band's spins are split.", "Coordinates of k are in the reciprocal axes of the conventional cell.", "The remaining notes are on the crystal's structure and ground state.", "The gap in r²SCAN is typically 20 to 30% too narrow, by our tests."], "structure": {"cell": {"a": 3.541, "c": 21.426}, "sites": [["Au", "3a", 0, 0, 0], ["Al", "3b", 0, 0, 0.5], ["S", "6c", 0, 0, 0.1074]], "relaxed_in": "r²SCAN", "starting_structure": "a calculated one from the Open Quantum Materials Database"}, "values": {"r²SCAN_gap_without_the_coupling_eV": 2.0, "r²SCAN_gap_with_the_coupling_eV": 1.93, "valence_top_at": "near k = (0, 0.15, 1.04)", "conduction_bottom_at": "zone-boundary point k = (0.5, 0, 0.5)", "valence_spin_splitting_meV": 0, "valence_spin_splitting_coefficient_α_eV_Å": 0, "conduction_spin_splitting_meV": 0, "conduction_spin_splitting_coefficient_α_eV_Å": 0}, "ground_state": {"method": "r²SCAN", "program": "dft", "energy_above_hull_meV_per_atom": 0, "magnetic_order": "none"}, "notes_on_the_results": {"notes": ["Without the coupling, neither edge is a threefold level that lies clear of the other bands, so no split-off energy is given."]}, "run_times": {"this_property": ["r²SCAN+SOC single point with band energies (4 atoms, 196 k-points, with a search for the band edges over many further k-points): 8 s on 16 vCPUs (AMD EPYC)."]}}